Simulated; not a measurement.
{"formula": "Ra2Cu2CmNbO8", "space_group": "P4/mmm", "property": "relaxed structure and formation energy", "method": {"name": "r²SCAN+U (U = 3 eV on Cu)", "program": "dft", "known_error": "On oxides, oxysalts and halides of mono- and divalent Cu in our tests, each left out of the fit of its elements' energies, it missed measured formation enthalpies by 0.02 eV per atom on average."}, "notes": ["DFT took every step of the relaxation. No distortion of lower symmetry was looked for, except any that an order of spins or orbitals brings, so the crystal may be unstable against one.", "The values with spin–orbit coupling rest on a further run, with no atom moved and the spins started along c. All the others leave it out. With Pa to Cm we haven't tested the coupling's effect on the formation energy against measurement, and it can differ much between functionals and between programs.", "The hull is built from a list of measured and predicted phases of these elements, in the same method. Most of those were relaxed by a learned potential and then loosely by DFT, which in a few left the potential's cell as it was.", "The energies of the metals with a U, and of O₂, F₂ and Cl₂, each have a shift that is fitted to measured formation enthalpies.", "The density takes Cm's mass number as 247.", "A label such as O1 counts that element's sites, in the structure's order.", "Our list of phases has no other structure of this formula, so none was compared.", "Nearly all the compounds of Cm and Ra from which the hull is built are copies of like elements' compounds, so a missing competing phase is likelier than usual.", "Radium and curium have no stable isotopes, so this crystal is radioactive.", "Its gap is called direct or indirect in the zone of the magnetic cell, which is twice as large as the crystal's primitive cell and folds its bands.", "Its band edges weren't searched for again with spin–orbit coupling, so its gap with that may be too wide. Its two gaps alone don't show whether spin–orbit coupling has inverted the bands.", "In our tests on ten oxides and oxychlorides of divalent Cu, the gap in r²SCAN with a U missed measured ones by 0.4 eV on average, and was from 1.0 too narrow to 0.4 too wide.", "With spin–orbit coupling a gap in r²SCAN+U is usually too narrow, unless the bands are inverted, so it needn't be nearer the real one than the gap without.", "r²SCAN+U can choose the wrong magnetic order, or give one to a crystal that really has none."], "caution": "Some of these results are doubtful; see the notes after them.", "values": {"formation_energy_eV_per_atom": -2.574, "energy_above_hull_meV_per_atom": 18, "band_gap_eV": 0.36, "gap_is_direct": false, "least_direct_gap_eV": 0.67, "density_g_per_cm3": 8.93, "volume_Å3_per_atom": 13.9, "magnetic_order": "antiferromagnetic", "kind_of_order_is_decided_in_this_method": true, "net_moment_μB_per_formula_unit": 0.0, "formation_energy_with_spin_orbit_eV_per_atom": -2.568, "band_gap_with_spin_orbit_eV": 0.12, "dimensions_of_bonding": 3, "is_polar": false, "nearest_neighbours_Å": {"Nb–O": 1.96, "Cu–O": 2.0, "Cm–O": 2.49, "Ra–O": 2.85}, "neighbours": {"Ra": "12 O (4 at 2.85, 4 at 3.00 and 4 at 3.11 Å) [RaO₁₂ cuboctahedron]", "Cu": "5 O (4 at 2.00 and 1 at 2.50 Å) [CuO₅ square pyramid]", "Cm": "8 O at 2.49 Å [CmO₈ cube]", "Nb": "6 O (2 at 1.96 and 4 at 1.99 Å) [NbO₆ octahedron]", "O1": "2 Nb at 1.99 Å (180° apart) and 4 Ra at 3.11 Å", "O2": "1 Nb at 1.96 Å, 1 Cu at 2.50 Å (Nb–O–Cu 180°) and 4 Ra at 2.85 Å", "O3": "2 Cu at 2.00 Å (170° apart), 2 Cm at 2.49 Å and 2 Ra at 3.00 Å"}, "shortest_distances_of_other_pairs_Å": {"Cu–Cm": 3.27, "Cu–Cu": 3.33, "Ra–Cu": 3.5, "Ra–Nb": 3.7, "Ra–Cm": 3.73, "Ra–Ra": 3.99, "Cm–Cm": 3.99, "Nb–Nb": 3.99}, "lowest_mixture_of_other_formulas": [{"formula": "Ra2CmNbO6", "space_group": "Fm-3m", "share_of_atoms": 0.714, "formation_energy_eV_per_atom": -3.304, "structure_is_by_analogy": true}, {"formula": "CuO", "space_group": "C2/c", "share_of_atoms": 0.286, "formation_energy_eV_per_atom": -0.813, "structure_is_from": "the Materials Project"}], "energy_above_that_mixture_meV_per_atom": 18}, "structure": {"cell": {"a": 3.985, "c": 12.255}, "sites": [["Ra", "2g", 0, 0, 0.3048], ["Cu", "2h", 0.5, 0.5, 0.136], ["Cm", "1a", 0, 0, 0], ["Nb", "1d", 0.5, 0.5, 0.5], ["O", "2e", 0, 0.5, 0.5], ["O", "2h", 0.5, 0.5, 0.3397], ["O", "4i", 0, 0.5, 0.1214]], "relaxed_in": "r²SCAN+U (U = 3 eV on Cu)", "before_relaxation": {"source": "a guess, made by putting other elements into another crystal's structure, with its cell estimated from like compounds, by learned potentials and a fit to DFT's volumes", "space_group": "P4/mmm", "cell": {"a": 4.002, "c": 12.344}, "sites": [["Ra", "2g", 0, 0, 0.3041], ["Cu", "2h", 0.5, 0.5, 0.1391], ["Cm", "1a", 0, 0, 0], ["Nb", "1d", 0.5, 0.5, 0.5], ["O", "2e", 0, 0.5, 0.5], ["O", "2h", 0.5, 0.5, 0.3361], ["O", "4i", 0, 0.5, 0.1246]]}}, "notes_on_the_results": {"notes": ["Through its 12 O, Ra shares faces with 5 Ra, 4 Cu, 1 Cm and 4 Nb, and corners with 8 Ra and 4 Cm. Through its 5 O, Cu shares faces with 4 Ra, edges with 4 Cm, and corners with 4 Cu (Cu–O–Cu 170°) and 1 Nb. Through its 8 O, Cm shares faces with 2 Ra, edges with 8 Cu and 4 Cm, and corners with 8 Ra. Through its 6 O, Nb shares faces with 8 Ra, and corners with 2 Cu and 4 Nb (Nb–O–Nb 180°).", "The formation energy is relative to bcc Ra, Cu's fitted energy, antiferromagnetic distorted double hcp Cm, bcc Nb and O₂'s fitted energy.", "The relaxed crystal is itself among the listed phases, one built by analogy with a form of Ba₂NdCu₂NbO₈.", "Occupations of the d shells' natural orbitals, out of 1 for each spin, with U = 3 eV on Cu: Cu, majority 1.00 × 3, 0.98 × 2 and minority 1.00 × 3, 0.98, 0.43.", "The electrons with a U may settle in several states, and this is the lowest that a search found in this cell."]}, "run_times": {"relaxation_and_ground_state": ["r²SCAN+U single point, 7 runs (spin-polarised): from 43 s (14 atoms, 50 k-points) to 1.9 min (14 atoms, 144 k-points, light settings) on 4 vCPUs (Intel Xeon), summing to 9.6 min.", "r²SCAN+U single point, 12 runs (spin-polarised): from 39 s (28 atoms, 72 k-points, light settings) to 5.7 min (14 atoms, 486 k-points) on 16 vCPUs (Intel Xeon), summing to 24 min.", "r²SCAN+U relaxation, 4 runs (spin-polarised): from 3.1 min (14 atoms, 243 k-points, 9 steps) to 8.9 min (28 atoms, 75 k-points, 8 steps) on 16 vCPUs (Intel Xeon), summing to 22 min.", "r²SCAN+U search for the lowest filling of the orbitals (28 atoms, 8 k-points, spin-polarised, light settings): 57 s on 4 vCPUs (Intel Xeon).", "r²SCAN+U single point with band energies, 3 runs (28 atoms, spin-polarised): from 86 s (32 k-points, bands at 10 k-points) to 4.0 min (100 k-points, bands at 59 k-points) on 16 vCPUs (Intel Xeon), summing to 7.2 min.", "r²SCAN+U+SOC single point with band energies (28 atoms, 32 k-points, bands at 10 k-points): 6.4 min on 16 vCPUs (Intel Xeon).", "Together these used 17 vCPU-hours."]}}